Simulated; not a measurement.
{"formula": "CaCu5", "space_group": "P6/mmm", "property": "surface energy and work function", "of": {"face": "(1 0 -1 0)", "terminations": ["Cu, with 2 Cu at 0.73 Å beneath it as cut", "CaCu, with Cu at 1.46 Å beneath it as cut"]}, "method": {"name": "r²SCAN on a slab", "program": "dft", "known_error": "In our r²SCAN tests, work functions were 0.2 eV too low on average and up to 0.7 (37 faces of 16 crystals), and five elements' mean surface energies within 21% of measurement; compounds' are untested."}, "notes": ["The surface stress is rough: in our test on one face of a metal, it went from 0.8 to 1.9 N/m with the mesh and the thickness.", "The cut breaks 34.7 Ca–Cu (2.92 to 3.22 Å) and 24.8 Cu–Cu (2.47 to 2.92 Å) bonds per nm², for the two new faces together.", "The slab's two sides differ, so its energy and stress are their means, and any pair of numbers is in the order of the terminations.", "The slab is bare and stoichiometric. A learned potential (PET-OMat) chose its cut and starting positions, from which r²SCAN relaxed it, with its middle held. A reconstruction may have been missed, and no other thickness was tried."], "values": {"mean_surface_energy_J_per_m2": 1.27, "work_function_eV": [4.45, 3.16], "mean_tensile_surface_stress_averaged_over_directions_N_per_m": 1.1, "outer_atoms_move_out_from_slab_middle_A": [{"Cu": -0.19}, {"Ca": 0.06, "Cu": -0.11}]}, "structure": {"cell": {"a": 5.06, "c": 3.989}, "sites": [["Ca", "1a", 0, 0, 0], ["Cu", "2c", "1/3", "2/3", 0], ["Cu", "3g", 0.5, 0, 0.5]], "relaxed_in": "r²SCAN", "starting_structure": "a calculated one from the Materials Project", "slab": {"atoms": 24, "thickness_A": 17.5, "surface_cell": {"a": 3.99, "b": 5.06, "gamma": 90.0}}}, "ground_state": {"method": "r²SCAN", "program": "dft", "energy_above_hull_meV_per_atom": 0, "magnetic_order": "none"}, "run_times": {"this_property": ["The learned potential PET-OMat, first guess at the structure, which DFT may not use (6 atoms): 9 s on 4 vCPUs (Intel Xeon).", "The learned potential PET-OMat, screening and relaxations of candidate slabs, 3 runs (at most 112 atoms): from 47 s (1 face) to 3.7 min (12 faces) on 16 vCPUs (AMD EPYC), summing to 5.5 min.", "r²SCAN relaxation in a fixed cell, 5 runs (cell with vacuum, 4 steps): from 20 s (24 atoms, 64 k-points) to 4.2 min (60 atoms, 24 k-points) on 16 vCPUs (AMD EPYC), summing to 8.8 min.", "r²SCAN single point, 6 runs: from 17 s (24 atoms, 121 k-points, cell with vacuum) to 4.8 min (60 atoms, 54 k-points, cell with vacuum) on 16 vCPUs (AMD EPYC), summing to 11 min.", "r²SCAN single point, 3 runs (6 atoms): from 14 s (2,057 k-points) to 46 s (2,310 k-points) on 4 vCPUs (AMD EPYC), summing to 91 s.", "Together these used 6.8 vCPU-hours.", "These runs were for 5 cuts of its faces together."]}}